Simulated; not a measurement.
{"title": "GeH₂(g) → GeH₂*, at the two atoms of one dimer (bare Ge and bare Ge) on otherwise H-covered Si(001)-2×1", "sort": "addition to dangling bonds", "process": "epitaxy on Si from the vapour, or its doping, pretreatment or contamination", "equation": "GeH₂(g) → GeH₂*", "surface": "H-covered Si(001)-2×1: rows of dimers, eight to a cell. Each dangling bond bears H, except at the reacting site. The site is the two atoms of one dimer (Ge and Ge), which are bare. What it costs to uncover a site isn't counted. In the equation, * marks a group on the surface.", "molecules": ["germylene"], "series": [{"series": "addition to dangling bonds, as the reaction changes (crystal: Si; face: (001)-2×1; cover of the other sites: H; at the two atoms of one dimer (bare Ge and bare Ge))", "what_changes": "the reaction", "here": "GeH₂(g) → GeH₂*"}, {"series": "addition to dangling bonds, as the site's atoms change (reaction: GeH₂(g) → GeH₂*; crystal: Si; face: (001)-2×1; cover of the other sites: H; site: the two atoms of one dimer)", "what_changes": "the site's atoms", "here": "at the two atoms of one dimer (bare Ge and bare Ge)"}, {"series": "addition to dangling bonds, as the cover of the other sites changes (reaction: GeH₂(g) → GeH₂*; crystal: Si; face: (001)-2×1; at the two atoms of one dimer (bare Ge and bare Ge))", "what_changes": "the cover of the other sites", "here": "H"}, {"series": "addition to dangling bonds, as the face changes (reaction: GeH₂(g) → GeH₂*; crystal: Si; cover of the other sites: H; site's atoms: Ge and Ge)", "what_changes": "the face", "here": "(001)-2×1, at the two atoms of one dimer (bare Ge and bare Ge)"}], "method": {"slab": "The slab has 7 atomic layers, and was built at the bulk's r²SCAN+rVV10 lattice constants. Its lowest two layers are held, as is the underside's ending of H. The top's reconstruction and cover were chosen, and weren't tested against others. For this record DFT relaxed all but the 64 held atoms of the slab's 158 (Ge₂Si₁₁₀H₄₆), in a periodic cell of 15.37 by 15.37 Å at 90° (2.36 nm²) that is 27.5 Å high.", "dft": "Plane-wave PAW DFT in our DFT code, with a cutoff of 510 eV (around which the plane waves fade out), the single k-point (0.25, 0.25), Gaussian smearing of 0.02 eV and a dipole correction. Each gas is one molecule in a box, at the same cutoff. Structures were converged on r²SCAN+rVV10's own forces, to 0.03 eV/Å unless a doubt says otherwise, by our optimiser, in which a learned potential only chooses the next point. Each energy is then a single point with a search for lower electronic states, magnetic ones included. The values in HSE06-D3(BJ), rev-vdW-DF2, RPBE and ωB97M-V are such single points on r²SCAN+rVV10's structures, and not those methods' own minima or saddles. RPBE has no dispersion term, so can put a state that dispersion binds, as it does a large adsorbed molecule, far too high.", "search": "Paths were searched with the potential PET-MAD (PET-MAD-S 1.6, learned from r²SCAN without spin), with D3(BJ) added. From 1 choice of reacting atoms it relaxed 80 poses with the bonds half made, tried to climb from 3 of them to saddles, and drove the bonds from 10 other starts, and found 10 paths, repeats included. One of the lowest paths was then tried in DFT. A lower path, or another reaction altogether, may exist. Any barrier between the gas and the path's start wasn't searched for in DFT.", "clusters": "A value “on a cluster” is the slab's in ωB97M-V, plus the named method's less ωB97M-V's on H14Ge3Si7, which is cut from each structure around the reacting atoms, with H on its 12 cut bonds. A gas is its own cluster. Those runs are our DFT code's, all-electron and scalar-relativistic, with the functionals in x2c-TZVPPall with added diffuse functions, and with no counterpoise correction. CCSD(T) is on restricted Hartree–Fock orbitals, with a frozen core and frozen natural orbitals, in x2c-TZVPPall, and MP2 adds the step to x2c-QZVPPall with diffuse functions, without extrapolating. Whatever the cluster leaves out, such as most of a molecule's binding by dispersion, stays the hybrid's. As a test of the cut, the change from r²SCAN+rVV10 to ωB97M-V in the reaction energy differs by 0.03 eV between cluster and slab, or 1% of that value.", "zero_point_terms": "They are harmonic, from the vibrations of 9 atoms at and around the reacting bonds, with all the others held. Each is for r²SCAN+rVV10's own states, and needn't suit a method whose value is between others."}, "known_errors": ["This sort of step missed our check against measurements. Against the measured activation energy of acetylene's sticking on Si(001), with zero-point terms added and the lowest of our mechanisms, r²SCAN+rVV10 was 0.50 eV too low (311% of its size). On the same structures the error was 0.48 eV (302%) in HSE06-D3(BJ), 0.41 eV (255%) in rev-vdW-DF2, 0.01 eV (6%) in RPBE. An apparent activation energy of sticking is only a rough measure of the saddle's energy from the gas.", "In 94 random steps of this kind, a second search with two to four times the tries found a path more than 0.1 eV lower, or one with no barrier, in 6, where barriers averaged 1.0 eV. Six slower ones hadn't ended, and neither search can find a mechanism that wasn't among its routes.", "On our structures, mostly of non-metals, VASP's single points repeated 133 of r²SCAN+rVV10's barriers to 0.008 eV on average (1% of their mean size), and 159 reaction energies to 0.012 eV (1%). A finer k-mesh moved such values by under 0.01 eV on average (under 1%), and by 0.17 eV at most.", "Energies are electronic ones, extrapolated to no smearing, with no zero-point, thermal or entropy terms and no spin–orbit coupling. They hold for this slab and coverage, and the slab's size wasn't varied for this case."], "reacting_bonds": {"site_and_mechanism": "the Ge atom bridges the two sites", "bonds_to_form": ["Ge159–Ge11", "Ge159–Ge12"]}, "outcome": "No barrier was found along this path. DFT followed it downhill to the reacted state. It starts 0.38 eV below the reactants apart, with the gas's nearest atom 3.8 Å from one of the surface's.", "values": [{"quantity": "barrier from the path's start to its end", "definition": "No saddle was found, in r²SCAN+rVV10. The other methods didn't test that.", "eV": {"r²SCAN+rVV10": 0.0}}, {"quantity": "reaction energy", "definition": "The energy of the path's end less that of the reactants apart. It's negative where the step releases energy. The product is the minimum in which this path ends, and may not be the lowest.", "eV": {"r²SCAN+rVV10": -2.84, "CCSD(T) on a cluster": -2.72, "HSE06-D3(BJ)": -2.78, "rev-vdW-DF2": -2.32, "RPBE": -1.9, "ωB97M-V": -2.54}, "agreement": "The slab's 4 methods with dispersion agree on the sign, and span 0.52 eV, or 18% of r²SCAN+rVV10's value. RPBE, without dispersion, has the same sign as r²SCAN+rVV10.", "zero_point_term_to_add_eV": {"r²SCAN+rVV10": 0.14}}], "states": {"about": "All of these are r²SCAN+rVV10's, unless a key names another method. An atom's number is its place in the cell, and a bonded neighbour is any atom within about 1.3 times the sum of the covalent radii, which at a saddle can be a mere contact. Energies count from the surface before the step, with any arriving gas far away. Stiff vibrations are the harmonic ones above 1300 cm⁻¹, of the atoms around the reacting bonds alone. Bader's charges are left out where their basins were doubtful, and on a slab with covalent bonds between like atoms, where their signs can mislead. Löwdin's are on another scale, and are too positive by the electrons that their orbitals miss, as their mean shows. A slab's gap and edges are those of the whole thin slab at its k-points, surface states and underside included, so they aren't the material's own. Those points omit Γ, so they can overstate even the slab's gap, and serve only to compare states. Where a molecule has no bound empty level, its LUMO is a state of its box. The dipole is the whole cell's, and is positive where its positive end is on top.", "in_order": [{"state": "the surface before the step", "is": "a minimum", "bonded_neighbours_Å": {"Ge11": "Si23 2.38, Si27 2.38, Ge12 2.48", "Ge12": "Si24 2.47, Si28 2.47, Ge11 2.48"}, "loewdin_charges_e": {"Ge11": 0.19, "Ge12": -0.16, "mean of all atoms": 0.04}, "gap_eV": {"r²SCAN+rVV10": 1.22, "HSE06-D3(BJ)": 1.64}, "band_edges_from_the_vacuum_eV": {"r²SCAN+rVV10": {"highest_filled": -5.28, "lowest_empty": -4.06}, "HSE06-D3(BJ)": {"highest_filled": -5.48, "lowest_empty": -3.83}}, "dipole_e_Å": 0.16}, {"state": "the arriving gas", "is": "a molecule of GeH₂", "stiff_vibrations_per_cm": [1905, 1916], "bonded_neighbours_Å": {"Ge159": "H160 1.59, H161 1.59"}, "loewdin_charges_e": {"Ge159": 0.25, "mean of all atoms": 0.04}, "homo_lumo_gap_eV": {"r²SCAN+rVV10": 2.47, "HSE06-D3(BJ)": 3.18}}, {"state": "the path's start", "is": "no minimum, but the point from which DFT's free relaxation began, as the potential's search placed it", "energy_eV": -0.38, "lengths_Å": {"Ge159–Ge11": 4.1, "Ge159–Ge12": 3.85}}, {"state": "the path's end", "is": "a minimum", "energy_eV": -2.84, "lengths_Å": {"Ge159–Ge11": 2.41, "Ge159–Ge12": 2.41}, "stiff_vibrations_per_cm": [2092, 2129], "bonded_neighbours_Å": {"Ge11": "Si23 2.37, Si27 2.37, Ge159 2.41, Ge12 2.62", "Ge12": "Si28 2.37, Si24 2.37, Ge159 2.41, Ge11 2.62", "Ge159": "H161 1.53, H160 1.53, Ge11 2.41, Ge12 2.41"}, "loewdin_charges_e": {"Ge11": -0.1, "Ge12": -0.1, "Ge159": 0.26, "mean of all atoms": 0.04}, "gap_eV": {"r²SCAN+rVV10": 1.71, "HSE06-D3(BJ)": 2.08}, "dipole_e_Å": 0.32}]}, "structures": {"about": "Positions in Å of the reacting groups and the atoms that hold them, with the vacuum along +z. The slab is periodic in its plane, so two bonded atoms may be printed a cell apart. The minima and saddles are r²SCAN+rVV10's.", "the path's start": "Ge11 8.69 7.69 14.73; Ge12 11.06 7.69 15.45; Si23 7.77 5.71 13.78; Si24 11.43 5.83 13.86; Si27 7.77 9.67 13.78; Si28 11.43 9.55 13.85; Ge159 9.17 7.77 18.80; H160 9.94 6.81 19.79; H161 9.81 9.05 19.47", "the path's end": "Ge11 8.31 7.69 14.96; Ge12 10.93 7.69 14.97; Si23 7.79 5.71 13.77; Si24 11.42 5.71 13.77; Si27 7.79 9.67 13.77; Si28 11.42 9.67 13.77; Ge159 9.60 7.70 16.99; H160 9.61 6.43 17.85; H161 9.61 8.98 17.82"}, "run_times": ["relaxations with the learned potential PET-MAD and D3(BJ) (158 atoms): 49 s on 8 vCPUs (AMD EPYC).", "search for the step's paths with the learned potential PET-MAD and D3(BJ) (161 atoms): 1,069 s on 16 vCPUs (AMD EPYC).", "r²SCAN+rVV10 relaxation in our DFT code, with the learned potential PET-MAD choosing the steps (158 atoms): 65 s on 16 vCPUs (AMD EPYC).", "r²SCAN+rVV10 single point in our DFT code, with a search for lower electronic states, 3 runs (158 to 161 atoms): 97 to 322 s each on 16 vCPUs (AMD EPYC, Intel Xeon).", "r²SCAN+rVV10 relaxation of a molecule in our DFT code, with the learned potential PET-MAD choosing the steps (3 atoms): 18 s on 8 vCPUs (AMD EPYC).", "r²SCAN+rVV10 single point of a molecule in our DFT code, with a search for lower electronic states (3 atoms): 21 s on 8 vCPUs (AMD EPYC).", "r²SCAN+rVV10 search for saddles and their ends in our DFT code, with the learned potential PET-MAD choosing the steps (161 atoms): 317 s on 16 vCPUs (AMD EPYC).", "rev-vdW-DF2 single point of a molecule in our DFT code, with a search for lower electronic states (3 atoms): 18 s on 8 vCPUs (AMD EPYC).", "RPBE single point of a molecule in our DFT code, with a search for lower electronic states (3 atoms): 14 s on 8 vCPUs (AMD EPYC).", "HSE06-D3(BJ) single point of a molecule in our DFT code, with a search for lower electronic states (3 atoms): 18 s on 8 vCPUs (AMD EPYC).", "ωB97M-V single point of a molecule in our DFT code, with a search for lower electronic states (3 atoms): 42 s on 8 vCPUs (AMD EPYC).", "rev-vdW-DF2 single point in our DFT code, with a search for lower electronic states, 2 runs (158 to 161 atoms): 64 to 97 s each on 16 vCPUs (AMD EPYC).", "RPBE single point in our DFT code, with a search for lower electronic states, 2 runs (158 to 161 atoms): 59 to 85 s each on 16 vCPUs (AMD EPYC).", "HSE06-D3(BJ) single point in our DFT code, with a search for lower electronic states, 2 runs (158 to 161 atoms): 24 to 25 s each on one H200.", "ωB97M-V single point in our DFT code, with a search for lower electronic states, 2 runs (158 to 161 atoms): 76 to 78 s each on one H200.", "r²SCAN+rVV10 force constants by finite differences in our DFT code, 2 runs (158 to 161 atoms): 391 to 825 s each on 16 vCPUs (AMD EPYC).", "r²SCAN+rVV10 force constants by finite differences in our DFT code (3 atoms): 59 s on 8 vCPUs (Intel Xeon).", "single points of a molecule or a capped cluster in HSE06-D3(BJ), ωB97M-V, r²SCAN+rVV10, in a triple-zeta basis, in our DFT code, 3 runs (3 to 24 atoms): 6 to 77 s each on 8 vCPUs (AMD EPYC, Intel Xeon).", "CCSD(T) of a molecule or a capped cluster in a triple-zeta basis, with MP2 in a quadruple-zeta one, in our DFT code, 2 runs (21 to 24 atoms): 73 to 267 s each on 32 vCPUs (AMD EPYC, Intel Xeon).", "CCSD(T) of a molecule or a capped cluster in a triple-zeta basis, with MP2 in a quadruple-zeta one, in our DFT code (3 atoms): 8 s on 8 vCPUs (Intel Xeon)."]}